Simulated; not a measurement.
{"formula": "NpZr3N6", "space_group": "R-3", "property": "Bader charges", "method": {"name": "r²SCAN, with Bader's analysis of the density", "program": "our DFT code", "known_error": "In our tests on over 100 crystals, our DFT code's and VASP's mean charges of an element differed by 0.01 e in the median, and by about 0.3 e at most, in perchlorates, where our DFT code's match a calculation with all the electrons."}, "notes": ["A Bader charge is not an oxidation state: in a salt it's usually smaller, and in an alloy it also counts how the atoms share the space.", "Our own script averages the atoms' charges, and gives any maximum of the density on a bond between two like atoms of a non-metal or metalloid to those atoms.", "The values leave out spin–orbit coupling.", "The remaining notes are on the crystal's structure and ground state.", "A partly filled 5f shell has several states in r²SCAN, and a calculation can end in one that is up to 0.1 eV per atom above the lowest, with another gap and another ranking of the magnetic orders.", "The ground state's moments on neptunium are the spins alone, without the orbital moments that spin–orbit coupling brings. The real moments on neptunium, and their order, may be quite different, or they may vanish.", "r²SCAN puts the filled 5f levels of neptunium too high and the empty ones too low, so the real gap may be much wider than r²SCAN's.", "With spin–orbit coupling a gap in r²SCAN is usually too narrow, so it needn't be nearer the real one than the gap without.", "r²SCAN can choose the wrong magnetic order, or give one to a crystal that really has none."], "caution": "The crystal's structure or ground state is in some doubt; see the notes after the results.", "structure": {"cell": {"a": 9.233, "c": 10.906}, "sites": [["Np", "3a", 0, 0, 0], ["Np", "3b", 0, 0, 0.5], ["Zr", "18f", 0.0372, 0.2649, 0.2126], ["N", "18f", 0.028, 0.2145, 0.4029], ["N", "18f", 0.0285, 0.1875, 0.8737]], "relaxed_in": "r²SCAN", "starting_structure": "a calculated one from the Alexandria database"}, "values": {"mean_charges_e": {"Np": 2.37, "Zr": 2.39, "N": -1.59}, "mean_basin_volumes_Å3": {"Np": 14.3, "Zr": 11.4, "N": 14.3}}, "ground_state": {"method": "r²SCAN", "program": "our DFT code", "energy_above_hull_meV_per_atom": 0, "magnetic_order": "ferrimagnetic", "kind_of_order_is_decided_in_this_method": false}, "notes_on_the_results": {"notes": ["The remaining notes are on the crystal's structure and ground state.", "The magnetic order is undecided, since the lowest states are too close to rank with confidence."]}, "run_times": {"this_property": ["Our DFT code, r²SCAN single point with Bader charges (20 atoms, 128 k-points, spin-polarised): 17 s on 16 vCPUs (AMD EPYC)."]}}